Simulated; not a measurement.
{"formula": "Ba2InSbSe5", "space_group": "Cmc2_1", "property": "relaxed structure and ground state", "method": {"name": "r²SCAN+D4", "program": "dft", "in_general": "The crystal is relaxed with density functional theory in a plane-wave PAW code, using r²SCAN+D4, with spin. That is r²SCAN, a meta-GGA functional, with the D4 correction for dispersion forces. DFT starts from a learned potential's guess (PET-MAD or PET-OMat) where that lies near the starting structure, and from the starting structure too where the guess goes far. A few collinear magnetic orders are tried wherever a moment survives, and the relaxation keeps the starting symmetry unless such an order lowers it. All this is at 0 K, for perfectly ordered crystals, without zero-point energy, spin–orbit coupling or a Hubbard U. D4 adds an attraction between pairs of atoms, whose strength goes by their elements, their numbers of neighbours and their estimated charges, and a term for triples. For many elements the pairs' strength can change abruptly with the number of neighbours, which put steps of up to 40 meV per atom in the energies of their measured crystals as we scaled the cells. Such steps turned up with Be, Na, Mg, K, Ca, Cr, Mn, Fe, Co, Ni, Rb, Sr, Tc, Ru, Pd, In, Sn, Cs, Ba, Eu, Re, Os, Tl and Pb, though seldom with some of them. Smaller ones, of up to about 7 meV per atom, also turned up with some of the other elements, most often Mo and W."}, "notes": ["The dispersion term of r²SCAN+D4 can change abruptly with an atom's number of neighbours. As we scaled measured crystals' cells, this put steps of up to 8 meV per atom in the energies of some with In, and of up to 10 meV per atom in the energies of some with Ba. We didn't check this crystal or its elements' references for such a step. One could make its cell and energy wrong."], "structure": {"cell": {"a": 4.308, "b": 19.093, "c": 13.203}, "sites": [["Ba", "4a", 0, 0.1133, 0], ["Ba", "4a", 0, 0.1296, 0.3789], ["In", "4a", 0, 0.439, 0.2415], ["Sb", "4a", 0, 0.2181, 0.6653], ["Se", "4a", 0, 0.0439, 0.6309], ["Se", "4a", 0, 0.2832, 0.025], ["Se", "4a", 0, 0.3108, 0.3203], ["Se", "4a", 0, 0.3539, 0.687], ["Se", "4a", 0, 0.4965, 0.9111]], "relaxed_in": "r²SCAN+D4", "starting_structure": "a measured one from the Crystallography Open Database", "before_relaxation": {"space_group": "Cmc2_1", "cell": {"a": 4.305, "b": 18.968, "c": 13.034}, "sites": [["Ba", "4a", 0, 0.1133, 0], ["Ba", "4a", 0, 0.128, 0.3789], ["In", "4a", 0, 0.4389, 0.238], ["Sb", "4a", 0, 0.2205, 0.6642], ["Se", "4a", 0, 0.0442, 0.6281], ["Se", "4a", 0, 0.2834, 0.0225], ["Se", "4a", 0, 0.3099, 0.3173], ["Se", "4a", 0, 0.3561, 0.6868], ["Se", "4a", 0, 0.4982, 0.9101]]}}, "values": {"volume_Å3_per_atom": 30.16, "density_g_per_cm3": 5.54, "formation_energy_eV_per_atom": -1.397, "band_gap_eV": 1.15, "least_direct_gap_eV": 1.64, "magnetic_order": "none"}, "measured": ["Measured at 153 K: a = 4.305 Å, b = 18.968 Å and c = 13.034 Å (Hao et al., Journal of Solid State Chemistry, 2012; COD 1562734). The relaxed volume is 2.0% larger. In the measured cell, the relaxed fractional coordinates put every atom within 0.05 Å of its measured place."], "notes_on_the_results": {"notes": ["Relaxed Ba₂InSbSe₅: space group Cmc2_1, 18 atoms in the primitive cell, 30.16 Å³ per atom, 5.54 g/cm³", "Neighbours: Ba1 and Ba2 have 8 Se at 3.26 to 3.71 Å. In has 4 Se (1 at 2.56, 2 at 2.62 and 1 at 2.66 Å) [InSe₄ tetrahedron, angles 96 to 115°]. Sb has 6 Se at 2.61 to 3.36 Å. Se1 has 2 In at 2.62 Å (110° apart), 1 Sb at 3.36 Å and 2 Ba at 3.46 and 3.71 Å. Se2 has 2 Sb at 2.84 Å (99° apart) and 3 Ba (1 at 3.26 and 2 at 3.34 Å). Se3 has 1 In at 2.66 Å, 2 Sb at 3.02 Å and 3 Ba (2 at 3.52 and 1 at 3.54 Å). Se4 has 1 Sb at 2.61 Å and 4 Ba at 3.34 Å. Se5 has 1 In at 2.56 Å and 4 Ba (2 at 3.26 and 2 at 3.32 Å). The shortest In–Sb distance is 3.83 Å.", "Formation energy: −1.397 eV per atom, from bcc Ba (space group Im-3m), fcc In (space group Fm-3m, not its usual form), rhombohedral Sb (space group R-3m) and trigonal Se (space group P3_121).", "Magnetism: no moments survive from a start with parallel spins.", "Band gap (r²SCAN+D4): 1.15 eV, indirect, from a point near k = (0.27, 0.95, 0.01) to Γ. The least direct gap is 1.64 eV, at Γ. Here k is in the reciprocal axes of the conventional cell."]}, "run_times": {"this_calculation": ["r²SCAN+D4 single point, 2 runs (18 atoms): 1.8 min (20 k-points, spin-polarised) and 2.2 min (80 k-points) on 4 vCPUs (Intel Xeon).", "r²SCAN+D4 relaxation (18 atoms, 20 k-points, 8 steps): 16 s on 16 vCPUs (AMD EPYC).", "r²SCAN+D4 single point with band energies, 2 runs (18 atoms, 20 k-points): 13 s (bands at 21 k-points) and 34 s (bands at 49 k-points) on 16 vCPUs (AMD EPYC).", "r²SCAN+D4 single point with band energies (18 atoms, 20 k-points, bands at 17 k-points): 82 s on 4 vCPUs (Intel Xeon).", "Together these used 38 vCPU-minutes."]}}